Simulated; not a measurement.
{"formula": "Cs2UO2(P2O7)", "space_group": "Pmmn", "property": "point defect", "of": {"defect": "N on O's site", "site": ["O", "2b", 0.25, 0.75, 0.0909]}, "method": {"name": "HSE06 supercell at one k-point, with the atoms held where r²SCAN left them after a search in PBEsol, and corrected for its size", "program": "VASP 6.6.1, with our DFT code for the band gap and the permittivities, and pydefect 0.10.1 for the correction"}, "notes": ["Charges from +1 to −1 were calculated, in a supercell of 112 atoms whose images lie 12.4 Å apart. There, at one mean-value k-point, away from Γ, VASP relaxed eleven defect structures with PBEsol, and then, with r²SCAN, the best at each charge that the defect held. A relaxation stops, often at its first step in the second functional, once it is predicted to gain under 4 meV more in the first or 8 meV in the second, and that gain is counted. One that runs out of steps may have up to 50 meV left. The size correction (after Kumagai and Oba) uses a static permittivity of 5.4 to 9.0 by axis. Of three sites it is on the one that is lowest at a charge of −1, by 0.75 and 1.38 eV in PBEsol. Its other charges were started only there, and on another site its levels may differ. Of the seven sites that O has, only three were calculated.", "The remaining notes are on the crystal's structure and ground state.", "Where empty 5f levels set the gap, that in r²SCAN can be far narrower than a hybrid functional's, and we haven't tested it against measurement.", "With spin–orbit coupling a gap in r²SCAN is usually too narrow, so it needn't be nearer the real one than the gap without."], "caution": "Some of these results are doubtful; see the notes after them.", "structure": {"origin_choice": 2, "cell": {"a": 12.691, "b": 12.835, "c": 6.192}, "sites": [["Cs", "4e", 0.25, 0.0737, 0.4832], ["Cs", "4f", 0.5719, 0.25, 0.4926], ["U", "4c", 0, 0, 0], ["P", "4e", 0.25, 0.6328, 0.9938], ["P", "4f", 0.1313, 0.25, 0.9879], ["O", "2a", 0.25, 0.25, 0.0862], ["O", "2b", 0.25, 0.75, 0.0909], ["O", "4e", 0.25, 0.6331, 0.754], ["O", "4f", 0.1325, 0.25, 0.7483], ["O", "8g", 0.0453, 0.0118, 0.7274], ["O", "8g", 0.0811, 0.1535, 0.0942], ["O", "8g", 0.1515, 0.5849, 0.1004]], "relaxed_in": "r²SCAN", "starting_structure": "a calculated one from the Materials Project"}, "values": {"stable_charges": null, "transition_levels": null}, "ground_state": {"method": "r²SCAN", "program": "our DFT code", "energy_above_hull_meV_per_atom": 0, "magnetic_order": "none"}, "notes_on_the_results": {"notes": ["VASP then ran HSE06 on three of the defect's structures and on the perfect cell, with the atoms held. Those are the states that were stable in r²SCAN or might become so, and the hybrid hasn't tested any other charge. The valence-band top is the perfect cell's highest level, moved by r²SCAN's step from its k-point to the true top, and the gap of 4.4 eV is HSE06's by our DFT code. These values leave out spin–orbit coupling, which narrows the ground state's gap by 0.21 eV.", "Its levels in HSE06 aren't settled, since not every run finished soundly.", "Counting from the valence-band top, the study from r²SCAN's energies, in the same gap, has (+1/0) at 0.29 eV; (0/−1) at 2.25 eV.", "These further numbers aren't settled. By HSE06's own states, at 0 and −1, (0/−1) lies 2.12 eV below the conduction-band bottom.", "The remaining notes are on the crystal's structure and ground state.", "The ground state's band edges weren't searched for again with spin–orbit coupling, so its gap with that may be too wide."], "on_the_method": {"known_error": "Only two deep acceptors' levels were checked, which were 0.06 and 0.13 eV deeper than measured."}}, "run_times": {"this_property": ["Our DFT code, r²SCAN single point (56 atoms, 12 k-points): 32 s on 4 vCPUs (AMD EPYC).", "Our DFT code, HSE06 single point with band energies (56 atoms, 6 k-points, bands at 1 k-point): 3.2 min on 32 vCPUs (AMD EPYC).", "Our DFT code, r²SCAN single point with band energies (56 atoms, 45 k-points, bands at 4 k-points): 20 s on 16 vCPUs (AMD EPYC).", "Our DFT code, r²SCAN DFPT Γ-point phonons, permittivity and Born charges with their ground state (56 atoms, 24 k-points, 96-point k-mesh for the field's response in a reduced basis): 73 min on 32 vCPUs (AMD EPYC).", "pydefect, finite-size charge corrections, 11 runs: 2 to 4 s each on 4 vCPUs, summing to 34 s.", "Its runs, timed or not, include those on the perfect crystal, and the semilocal search for the defect's structures."]}}